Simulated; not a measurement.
{"formula": "La2AgO", "space_group": "Cmcm", "property": "relaxed structure and formation energy", "method": {"name": "r²SCAN", "program": "dft", "known_error": "On compounds other than oxides and halides in our tests, it missed measured formation enthalpies by 0.06 eV per atom and volumes by 1.6% on average. Its competing phases and elements may have used any of our builds. Put on one zero, their energies agreed within 0.13 meV per atom in nine of ten, but about one magnetic run in fifty ended in another state."}, "notes": ["A learned potential took the relaxation's first steps, and DFT finished it. No distortion of lower symmetry was looked for, except any that an order of spins or orbitals brings, so the crystal may be unstable against one.", "In our tests the cohesive energies of 22 transition metals missed by 0.4 eV per atom on average, and a compound carries its elements' errors in proportion.", "The states at the Fermi level are averaged over about 0.1 eV.", "A label such as La1 counts that element's sites, in the structure's order.", "The formation energy is relative to double hcp La, fcc Ag and O₂ molecules."], "structure": {"cell": {"a": 3.798, "b": 18.731, "c": 5.09}, "sites": [["La", "4c", 0, 0.1002, 0.25], ["La", "4c", 0, 0.29, 0.25], ["Ag", "4c", 0, 0.461, 0.25], ["O", "4c", 0, 0.6912, 0.25]], "relaxed_in": "r²SCAN", "before_relaxation": {"source": "a calculated one from the Open Quantum Materials Database", "space_group": "Cmcm", "cell": {"a": 3.729, "b": 18.815, "c": 5.113}, "sites": [["La", "4c", 0, 0.1015, 0.25], ["La", "4c", 0, 0.2904, 0.25], ["Ag", "4c", 0, 0.4601, 0.25], ["O", "4c", 0, 0.6916, 0.25]]}}, "values": {"formation_energy_eV_per_atom": -1.596, "cohesive_energy_eV_per_atom": 4.99, "band_gap_eV": 0.0, "states_at_fermi_level_per_eV_per_atom": 0.67, "unenhanced_sommerfeld_coefficient_mJ_per_K2_per_mol_of_atoms": 1.58, "density_g_per_cm3": 7.37, "volume_Å3_per_atom": 22.63, "magnetic_order": "antiferromagnetic", "kind_of_order_is_decided_in_this_method": true, "net_moment_μB_per_formula_unit": 0.0, "dimensions_of_bonding": 3, "is_polar": false, "nearest_neighbours_Å": {"La–O": 2.55, "Ag–Ag": 2.94}, "neighbours": {"La1": "2 O at 2.55 Å (96° apart), 6 Ag (2 at 3.23 and 4 at 3.38 Å) and 7 La (1 at 3.56, 4 at 3.78 and 2 at 3.80 Å)", "La2": "4 O (2 at 2.57 and 2 at 2.65 Å), 1 Ag at 3.20 Å and 11 La at 3.51 to 3.80 Å", "Ag": "4 Ag (2 at 2.94 and 2 at 3.80 Å) and 7 La (1 at 3.20, 2 at 3.23 and 4 at 3.38 Å)", "O": "6 La (2 at 2.55, 2 at 2.57 and 2 at 2.65 Å) [OLa₆ octahedron, angles 85 to 96°]"}, "energy_above_hull_meV_per_atom": null}, "notes_on_the_results": {"notes": ["The energy above the hull has no value, since the competing phases weren't searched for spins that no one atom holds, which could lower them too. Nor were the elements, so the formation energy may be too low. The crystal's state without spin lies at least 79 meV per atom above the hull, by our list of measured and predicted phases in the same method, and perhaps much more.", "Through its 2 O, La1 shares an edge with 1 La, and corners with 8 La (La–O–La 95 to 178°). Through its 4 O, La2 shares edges with 5 La, and corners with 10 La (La–O–La 91 to 178°). That count leaves out Ag.", "The spin density's absolute value adds up to 0.76 μB per formula unit, and the moments within atomic spheres, without their signs, to 0.11. Before it's relaxed, this state lies 6.0 meV per atom below the one without spin. DFT often gives a metal weak moments that the real one lacks, so this one's may not be real."]}, "run_times": {"relaxation_and_ground_state": ["The learned potential PET-MAD, first guess at the structure, which DFT may not use (8 atoms): 15 s on 4 vCPUs (AMD EPYC).", "r²SCAN single point, 11 runs (8 atoms): from 11 s (216 k-points, light settings) to 67 s (216 k-points, spin-polarised, light settings) on 4 vCPUs (Intel Xeon), summing to 6.0 min.", "r²SCAN single point, 2 runs (16 atoms, spin-polarised, light settings): 11 s (120 k-points) and 35 s (144 k-points) on 16 vCPUs (AMD EPYC).", "r²SCAN relaxation (8 atoms, 200 k-points, 6 steps): 15 s on 16 vCPUs (Intel Xeon).", "r²SCAN single point, 2 runs (16 atoms, spin-polarised): 6.8 min (240 k-points) and 12 min (594 k-points) on 16 vCPUs (Intel Xeon).", "r²SCAN single point, 19 runs: from 15 s (8 atoms, 120 k-points, spin-polarised, light settings) to 3.4 min (16 atoms, 240 k-points, spin-polarised) on 4 vCPUs (Intel Xeon), summing to 33 min.", "r²SCAN relaxation (16 atoms, 100 k-points, spin-polarised, 6 steps): 8.0 min on 4 vCPUs (Intel Xeon).", "r²SCAN single point with band energies (16 atoms, 240 k-points, bands at 191 k-points, spin-polarised): 7.0 min on 16 vCPUs (Intel Xeon).", "Together these used 10 vCPU-hours."]}}